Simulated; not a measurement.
{"formula": "Ba4HfAs4", "space_group": "P4_2/nmc", "property": "surface energy and band edges", "of": {"face": "(1 1 0)", "termination": "2 Ba, with 2 As at 0.33 Å beneath it as cut"}, "method": {"name": "r²SCAN+rVV10 on a slab, with HSE06 for the band edges that are marked so", "program": "dft", "known_error": "In our tests on ten faces, ionisation energies were on average 0.4 eV off in HSE06 and 0.8 in r²SCAN, and up to 1.1 and 1.7 too low (MgO), and seven faces' affinities 0.3 and 0.4 eV off on average, and up to 0.9 and 1.2; the surface energy is untested."}, "notes": ["The cut breaks 8.5 Ba–As (3.34 Å) bonds per nm², for the two new faces together.", "The slab is bare and stoichiometric. A learned potential (PET-OMat) chose its cut and starting positions, from which r²SCAN+rVV10 relaxed it, with its middle held. A reconstruction may have been missed.", "The values leave out spin–orbit coupling."], "caution": "The crystal's structure or ground state is in some doubt; see the notes after the results.", "structure": {"origin_choice": 2, "cell": {"a": 9.409, "c": 7.109}, "sites": [["Ba", "8g", 0.25, 0.0255, 0.584], ["Hf", "2a", 0.75, 0.25, 0.75], ["As", "8g", 0.25, 0.5238, 0.0458]], "relaxed_in": "r²SCAN+rVV10", "starting_structure": "a calculated one from the Alexandria database", "slab": {"atoms": 54, "thickness_A": 20.0, "surface_cell": {"a": 7.11, "b": 13.31, "gamma": 90.0}}}, "values": {"surface_energy_J_per_m2": 0.45, "ionisation_energy_eV": 3.16, "electron_affinity_eV": 2.12, "ionisation_energy_hse06_eV": 3.29, "electron_affinity_hse06_eV": 1.91, "gap_at_face_eV": 1.03, "tensile_surface_stress_averaged_over_directions_N_per_m": 0.6, "outer_atoms_move_out_from_slab_middle_A": {"Ba": -0.08}}, "ground_state": {"method": "r²SCAN+rVV10", "program": "dft", "energy_above_hull_meV_per_atom": 21, "magnetic_order": "none"}, "notes_on_the_results": {"notes": ["The remaining notes are on the crystal's structure and ground state.", "The crystal lies 21 meV per atom above another structure of this formula, one built by analogy with a form of Ba₄TiAs₄, in space group P-43n.", "At its size, the gap in r²SCAN+rVV10 is typically 20 to 40% too narrow, by our tests, and can be under half the real one."]}, "run_times": {"this_property": ["The learned potential PET-OMat, first guess at the structure, which DFT may not use (18 atoms): 8 s on 4 vCPUs (AMD EPYC).", "The learned potential PET-OMat, screening and relaxations of candidate slabs, 3 runs (at most 128 atoms): from 58 s (1 face) to 7.0 min (13 faces) on 16 vCPUs (AMD EPYC), summing to 9.3 min.", "r²SCAN+rVV10 relaxation in a fixed cell, 6 runs (cell with vacuum): from 20 s (36 atoms, 6 k-points, 5 steps) to 2.5 min (90 atoms, 3 k-points, 5 steps) on 16 vCPUs, summing to 6.5 min.", "r²SCAN+rVV10 single point, 8 runs (cell with vacuum): from 11 s (36 atoms, 6 k-points) to 47 s (90 atoms, 3 k-points) on 16 vCPUs, summing to 3.2 min.", "r²SCAN+rVV10 single point, 4 runs: from 18 s (18 atoms, 3×3×3 k-mesh) to 34 s (36 atoms, 2 k-points, cell with vacuum) on 4 vCPUs (Intel Xeon), summing to 97 s.", "r²SCAN+rVV10 single point with band energies, 3 runs (cell with vacuum): from 47 s (54 atoms, 9 k-points, bands at 14 k-points) to 2.7 min (90 atoms, 3 k-points, bands at 11 k-points) on 16 vCPUs (AMD EPYC), summing to 4.4 min.", "r²SCAN+rVV10 single point with band energies, 2 runs (18 atoms, bands at 1 k-point): 17 s (3×3×3 k-mesh) and 20 s (36 k-points) on 4 vCPUs (Intel Xeon).", "HSE06 single point with band energies (18 atoms, 36 k-points, bands at 2 k-points): 66 s on 32 vCPUs (Intel Xeon).", "HSE06 single point, 3 runs (cell with vacuum): from 33 s (36 atoms, 2 k-points) to 1.8 min (54 atoms, 2 k-points) on 16 vCPUs (AMD EPYC), summing to 3.2 min.", "Together these used 7.8 vCPU-hours.", "These runs were for 3 cuts of its faces together."]}}